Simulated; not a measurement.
{"formula": "MgZn2O3", "space_group": "Cc", "property": "refractive index and optical absorption", "method": {"name": "r²SCAN by independent particles, moved to HSE06's gap, without excitons, local fields, phonons or spin–orbit coupling", "program": "dft", "known_error": "In our tests on 54 crystals with direct gaps over 1.2 eV, it missed the refractive index measured below the gap by 3% on average, while Abbe numbers were about a quarter too high, and absorption near the edge was often only half the measured."}, "notes": ["The onsets share the error of HSE06's gap. In our tests on 31 oxides and halides of Zn, Cd, Ga, In, Ge, Sn or Sb, HSE06's gap was nearly always narrower than the measured one, by 0.55 eV on average.", "The remaining notes are on the crystal's structure and ground state.", "The gap of an oxide of Zn, Cd, In or tetravalent Sn in r²SCAN is often half the real one."], "caution": "The crystal's structure or ground state is in some doubt; see the notes after the results.", "structure": {"cell": {"a": 5.576, "b": 9.65, "c": 5.587, "beta": 109.62}, "sites": [["Mg", "4a", 0, 0.0844, 0], ["Zn", "4a", 0.0005, 0.2495, 0.5022], ["Zn", "4a", 0.0031, 0.4174, 0.0023], ["O", "4a", 0.3742, 0.0837, 0.1265], ["O", "4a", 0.377, 0.25, 0.6264], ["O", "4a", 0.3783, 0.4184, 0.1275]], "relaxed_in": "r²SCAN", "starting_structure": "a calculated one from the Alexandria database"}, "values": {"refractive_index_at_long_wavelengths": 1.83, "electronic_permittivity": 3.34, "refractive_index_at_589_nm": 1.88, "birefringence_at_long_wavelengths": 0.004, "birefringence_at_589_nm": 0.005, "abbe_number": 20, "onset_of_direct_absorption_at_1_per_μm_eV": 3.28, "onset_above_band_gap_eV": 0.03, "onset_of_direct_absorption_at_10_per_μm_eV": 3.97, "direct_absorption_at_589_nm_per_μm": 0, "efficiency_of_an_ideal_solar_cell_0.5_μm_thick_by_direct_absorption_percent": 2.4}, "ground_state": {"method": "r²SCAN", "program": "dft", "energy_above_hull_meV_per_atom": 47, "magnetic_order": "none"}, "notes_on_the_results": {"notes": ["Every transition is moved up by 1.22 eV, which makes the least direct gap 3.26 eV, as in HSE06. That is also its band gap.", "The transition across r²SCAN's least direct gap, at Γ, is allowed: its Kane energy 2|p|²/m is 1.68 eV, as a mean over polarisations. Another strong transition lies only 0.04 eV higher, and isn't counted.", "The polarisations' onsets lie close together: their spread, from where one reaches 1 per μm to where all do, is 0.04 eV.", "Up to 10 eV, the mean ε₂, smoothed, has a peak of 3.4 at 9.5 eV.", "The remaining notes are on the crystal's structure and ground state.", "Learned potentials relaxed some other structures of this formula and put them higher, and DFT didn't calculate them, so one may still be lower."]}, "run_times": {"this_property": ["HSE06 single point (12 atoms, 4×4×4 k-mesh): 10 s on 16 vCPUs (AMD EPYC).", "r²SCAN single point with independent-particle optics, 2 runs (12 atoms, 5×5×5 k-mesh): 15 s (1 k-point for the optics, 17 empty bands) and 7.4 min (33 empty bands) on 4 vCPUs (AMD EPYC).", "Together these used 33 vCPU-minutes."]}}